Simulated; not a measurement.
{"formula": "Ba2Au5Sn3", "space_group": "Ibam", "property": "Mössbauer parameters", "of": {"nucleus": "197Au"}, "method": {"name": "r²SCAN", "program": "dft", "known_error": "Those of linear gold(I) were 11 to 38% too small, and those of square-planar gold(III) up to 1.9 mm/s off, most of all where the measured one is near zero."}, "notes": ["Spin–orbit coupling is left out, which can move the gradients at and beside Au and Sn. In our tests it moved some heavy elements' by next to nothing, and Bi's in Bi₂Se₃ by over half.", "The line was fitted to shifts from −1.47 to +2.45 mm/s, so one outside that range may be further off."], "caution": "Some of these results are doubtful; see the notes after them.", "values": {"sites": {"Au1": {"isomer_shift_mm_per_s": null, "quadrupole_splitting_mm_per_s": -0.09, "Vzz_1e21_V_per_m2": -0.84, "asymmetry": 0.09, "Vzz_axis": "along b"}, "Au2": {"isomer_shift_mm_per_s": null, "quadrupole_splitting_mm_per_s": 0.83, "Vzz_1e21_V_per_m2": 7.86, "asymmetry": 0.08, "Vzz_axis": "at 80° to its shortest bond (to Sn)"}, "Au3": {"isomer_shift_mm_per_s": null, "quadrupole_splitting_mm_per_s": 1.5, "Vzz_1e21_V_per_m2": 13.0, "asymmetry": 0.73, "Vzz_axis": "at 78° to its shortest bond (to Sn)"}}}, "structure": {"cell": {"a": 11.191, "b": 13.341, "c": 6.909}, "sites": [["Ba", "8j", 0.2343, 0.1287, 0], ["Au", "4a", 0, 0, 0.25], ["Au", "8g", 0, 0.2685, 0.25], ["Au", "8j", 0.147, 0.3893, 0], ["Sn", "4b", 0.5, 0, 0.25], ["Sn", "8j", 0.1121, 0.8664, 0]], "relaxed_in": "r²SCAN", "starting_structure": "a calculated one from the Alexandria database"}, "ground_state": {"method": "r²SCAN", "program": "dft", "energy_above_hull_meV_per_atom": 12, "magnetic_order": "none"}, "notes_on_the_results": {"notes": ["The parameters are for atoms at rest. Velocities are for the γ ray of 77.3 keV. The splitting has the sign of eQVzz, for the ground level's tabulated quadrupole moment Q of +547 mb (Stone, IAEA, INDC(NDS)-0833, 2021). A site's number counts its element's sites in the structure's order.", "At Au1 the isomer shift comes out as +3.60 mm/s.", "At Au1, a coarser mesh of k-points changes the quadrupole splitting by 0.01 mm/s.", "At Au2 the isomer shift comes out as +2.68 mm/s.", "At Au3 the isomer shift comes out as +3.57 mm/s.", "By Löwdin's projections in the DFT code, Au1's d orbitals hold 9.65 electrons, and dxy + dx²−y² − (dxz + dyz)/2 − dz² is +0.01, with z along the axis of Vzz; Au2's d orbitals hold 9.71 electrons, and dxy + dx²−y² − (dxz + dyz)/2 − dz² is −0.03, with z along the axis of Vzz; Au3's d orbitals hold 9.67 electrons, and dxy + dx²−y² − (dxz + dyz)/2 − dz² is −0.04, with z along the axis of Vzz. These counts move charge from anions to cations, so they compare only between sites with like neighbours, and to about 0.03 electron. A positive imbalance makes Vzz more positive, but uneven p orbitals, which aren't counted, often outweigh it.", "The isomer shift is against a source in Pt, from the density at the nucleus by a straight line that is fitted to the measured shifts of 12 sites. It misses those by nearly a fifth of their range, so the shift isn't given as a value."]}, "run_times": {"this_property": ["r²SCAN single point with electric field gradients (20 atoms, 360 k-points): 81 s on 16 vCPUs (Intel Xeon).", "r²SCAN single point with electric field gradients on a coarser k-mesh as a check (20 atoms, 192 k-points): 3.4 min on 4 vCPUs (Intel Xeon).", "r²SCAN single point (20 atoms, 192 k-points): 32 s on 16 vCPUs (AMD EPYC).", "Together these used 44 vCPU-minutes."]}}